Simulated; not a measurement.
{"material": "amorphous SiO₂/largely crystalline HfO₂ with an oxide layer of 75% Eu and 25% Rb", "family": "dipole layers between amorphous silica and largely crystalline hafnia", "design": {"dopant": "Rb", "codopant": "Eu", "share": 75}, "added_cations_1e14_per_cm2": {"Eu": 5.44, "Rb": 1.81}, "method": "Learned potentials made this structure. NEP89 quenched the two films, and PET-MAD relaxed them, and then, with every mass set to 25 u, melted the middle of the stack at 5000 K, held it at 3200 K for 4.5 ps, cooled it to 1400 K in 9 ps and then to 100 K, and relaxed it. r²SCAN in VASP at 420 eV (PAW, Γ point, dipole correction) then relaxed it for up to 12 steps, towards 0.12 eV/Å. Atoms tagged 0 stayed where the potentials put them, and those tagged 2 moved as one body. A threshold shift is the vacuum step of a blank, which is the same stack with a layer of HfO₂, less this stack's. The learned potential is poor for open 4f shells, so it melted Y in place of Eu, and only the DFT relaxation tells the two apart. There Eu is trivalent, with its 4f electrons held in the core, so their levels are left out of the gap. Our DFT code has no PAW file of Eu, Gd or Yb with 4f in the core, so VASP calculated these cells. The undoped ones are our DFT code's.", "check_against_measurements": "This method missed its check: for six elements, differences between mean shifts were 0.32 V off, where 0.25 was allowed and predicting no change gives 0.44. That supports a large change's direction, and not its size. The other quantities are unchecked. No measured shift was compared for Eu. No measured shift was compared for Rb.", "limits": "There is no silicon channel, gate metal or fixed charge, and the layer was put at the interface by hand. The potentials have no explicit long-range electrostatics. PET-MAD's energies favour large dipoles more than r²SCAN's do, so it probably exaggerates differences between layers. The slab's free faces can set its gap. The melt's height is fixed by an assumed volume for each oxide, which the added thickness mostly repeats.", "note": "This is one small glass. Its step scatters from glass to glass by 0.6 to 1.2 V, depending on the layer, so only the mean of many is a prediction. A state's shares are of its weight inside VASP's PAW spheres, and another division would give other shares.", "zero_of_the_shifts": "The blank only adds HfO₂ to HfO₂, which should shift nothing, yet its vacuum step lies 0.26 ± 0.05 V from that of the stack with no layer, for an unknown cause. So the zero of these shifts is unsure by about that much, and those from the blank were mostly more negative than the measured ones.", "threshold_shift_of_all_cells_V": {"mean": -0.809, "standard_error": 0.083, "cells": 127, "mean_from_the_stack_with_no_layer": -0.547}, "r2SCAN": {"vacuum_step_hafnia_less_silica_eV": -0.402, "slab_gap_eV": 4.232, "highest_filled_state_shares": {"O": 0.93, "Si": 0.0, "Hf": 0.07, "Eu": 0.0, "Rb": 0.0}, "lowest_empty_state_shares": {"O": 0.16, "Si": 0.0, "Hf": 0.55, "Eu": 0.29, "Rb": 0.0}, "threshold_shift_V": -1.258, "largest_force_left_eV_per_angstrom": 0.504, "dopants": {"Eu": {"effective_coordination_number": 5.17, "oxygen_bond_angstrom": 2.297, "share_of_its_oxygens_on_Si": 0.39, "share_of_its_oxygens_on_Hf": 0.57}, "Rb": {"effective_coordination_number": 8.65, "oxygen_bond_angstrom": 3.127, "share_of_its_oxygens_on_Si": 0.68, "share_of_its_oxygens_on_Hf": 0.32}}, "Si_O_Si_bridges": 44, "oxygens_on_one_Si": 8, "O_O_bonds": 0}, "structure_from_the_learned_potentials": {"cell_angstrom": [10.5, 10.5, 29.0], "elements": "O O O O O O Si O O O O Si O Si O O O O O O Si Si O O O Si O O Si Si O O Si O O O Si Si O O O Si O Si O Si O O O O O Si Si Si O O Si Si O Si O Si O Si O O O Si O O O Si O Hf Hf O O Hf O Hf Hf O O Hf O O Hf O O O O O Hf Hf Hf O O O O O O Hf O Hf O O O Hf O Hf O Hf Hf Hf O O Hf O O O O O O Hf O O O O O O O O Hf O O O Hf Hf O O Hf Hf O O Eu Eu O O O O O Rb Eu O O Eu O Eu Rb O O Eu", "tags": "011100101001001010101011100101000010110010110100011001110010010011011101122211221122222221111111222122221222111221111121211112221121122121222111111111111111111111", "positions_angstrom": [[5.513, 0.102, 5.378], [9.711, 0.568, 9.584], [0.525, 6.11, 12.713], [6.545, 6.951, 9.927], [1.048, 9.253, 6.142], [4.401, 6.578, 8.266], [4.311, 3.621, 9.467], [0.268, 1.223, 5.337], [6.235, 1.734, 12.222], [9.171, 1.807, 7.323], [7.974, 6.078, 5.209], [4.685, 2.183, 12.017], [6.774, 4.021, 6.187], [9.333, 6.546, 7.95], [8.327, 0.483, 11.69], [2.059, 8.61, 8.455], [8.213, 8.941, 10.013], [5.366, 3.629, 8.269], [9.142, 6.532, 9.574], [2.837, 3.448, 8.828], [5.258, 7.595, 9.194], [8.251, 4.642, 5.987], [4.428, 4.901, 10.441], [8.194, 7.157, 12.083], [4.38, 3.585, 12.743], [6.03, 10.327, 8.392], [4.247, 4.987, 6.224], [6.313, 0.308, 9.914], [10.263, 1.562, 8.475], [2.557, 8.523, 10.009], [8.074, 7.434, 7.396], [4.642, 2.486, 5.97], [9.298, 1.867, 5.703], [9.106, 3.44, 5.265], [10.297, 9.187, 11.484], [2.879, 0.58, 5.877], [6.7, 0.304, 11.506], [1.697, 5.933, 11.596], [4.71, 0.629, 7.851], [7.489, 8.835, 5.282], [3.691, 1.02, 12.477], [4.408, 0.924, 6.261], [1.743, 7.298, 10.734], [2.228, 0.596, 11.865], [7.22, 0.104, 7.338], [4.447, 5.092, 12.081], [5.75, 8.758, 8.155], [9.016, 5.047, 7.377], [2.831, 7.26, 6.321], [1.763, 1.973, 11.016], [2.364, 9.947, 10.72], [1.318, 0.357, 6.257], [1.547, 7.996, 7.048], [1.611, 3.2, 9.95], [3.052, 5.821, 12.462], [1.403, 4.602, 10.736], [7.268, 7.373, 5.962], [4.265, 6.544, 6.644], [6.211, 9.602, 12.401], [5.257, 3.793, 6.656], [1.049, 0.831, 7.794], [10.14, 5.184, 13.805], [5.643, 7.14, 6.002], [7.098, 10.354, 5.727], [4.581, 2.353, 10.408], [4.143, 8.2, 10.192], [0.276, 7.023, 7.33], [9.226, 10.016, 10.697], [5.726, 5.869, 12.492], [0.215, 2.964, 9.147], [8.124, 0.929, 5.065], [8.025, 7.396, 10.518], [9.359, 2.134, 19.4], [0.435, 1.921, 23.504], [0.435, 7.176, 23.503], [5.688, 3.074, 23.926], [3.266, 8.027, 17.435], [5.954, 4.27, 16.754], [9.189, 8.326, 23.927], [9.186, 9.761, 22.399], [0.552, 1.037, 19.806], [8.334, 9.282, 17.545], [2.18, 8.324, 23.929], [7.435, 7.177, 23.508], [7.435, 0.672, 21.918], [3.934, 0.672, 21.916], [2.185, 4.51, 22.406], [5.686, 8.325, 23.935], [9.186, 5.883, 23.876], [5.775, 4.493, 20.318], [9.925, 1.981, 16.407], [5.434, 5.565, 15.383], [9.314, 3.458, 17.711], [3.968, 0.347, 19.748], [7.181, 2.302, 19.97], [0.671, 7.2, 18.905], [7.439, 3.398, 22.111], [3.935, 5.923, 21.921], [0.438, 5.914, 21.923], [9.328, 10.048, 20.299], [0.437, 3.389, 22.114], [3.935, 7.174, 23.507], [5.682, 0.634, 23.873], [2.184, 9.759, 22.398], [6.292, 6.079, 17.876], [0.435, 8.638, 22.104], [2.188, 5.881, 23.877], [5.687, 4.514, 22.402], [4.235, 4.06, 17.888], [5.93, 0.755, 16.823], [8.78, 4.472, 13.149], [5.685, 9.762, 22.404], [9.189, 4.512, 22.405], [7.64, 9.458, 19.492], [7.819, 7.536, 19.546], [9.112, 4.67, 20.357], [9.606, 10.429, 16.501], [4.207, 0.436, 17.847], [2.183, 3.071, 23.934], [9.08, 5.534, 18.086], [3.936, 3.397, 22.117], [0.29, 3.914, 14.521], [2.222, 4.694, 20.297], [3.848, 3.624, 19.699], [5.452, 2.453, 16.035], [9.184, 0.631, 23.871], [3.936, 8.645, 22.118], [0.435, 0.665, 21.919], [0.337, 8.653, 16.494], [5.68, 9.728, 20.251], [7.434, 5.924, 21.923], [0.633, 3.984, 18.247], [1.616, 8.708, 18.121], [9.186, 3.073, 23.931], [5.683, 5.883, 23.876], [5.193, 2.03, 20.015], [7.436, 1.928, 23.5], [0.412, 5.399, 19.621], [7.434, 8.646, 22.117], [2.184, 0.629, 23.87], [3.934, 1.924, 23.502], [7.404, 5.644, 19.541], [2.151, 9.825, 20.055], [7.982, 3.99, 15.976], [0.304, 8.674, 13.414], [5.196, 7.468, 16.526], [9.414, 9.752, 14.585], [1.404, 0.063, 13.126], [7.307, 3.584, 18.472], [5.529, 9.605, 15.797], [2.464, 1.95, 19.741], [2.467, 2.657, 15.887], [9.057, 7.229, 16.749], [7.712, 0.806, 15.626], [7.278, 7.607, 15.372], [8.851, 2.636, 14.585], [7.076, 0.834, 18.591], [7.283, 6.003, 13.867], [8.005, 3.895, 10.316], [9.64, 6.43, 14.738], [0.594, 0.133, 18.049], [7.162, 9.521, 14.341]]}, "structure_after_r2SCAN": {"cell_angstrom": [10.5, 10.5, 29.0], "elements": "O O O O O O Si O O O O Si O Si O O O O O O Si Si O O O Si O O Si Si O O Si O O O Si Si O O O Si O Si O Si O O O O O Si Si Si O O Si Si O Si O Si O Si O O O Si O O O Si O Hf Hf O O Hf O Hf Hf O O Hf O O Hf O O O O O Hf Hf Hf O O O O O O Hf O Hf O O O Hf O Hf O Hf Hf Hf O O Hf O O O O O O Hf O O O O O O O O Hf O O O Hf Hf O O Hf Hf O O Eu Eu O O O O O Rb Eu O O Eu O Eu Rb O O Eu", "tags": "011100101001001010101011100101000010110010110100011001110010010011011101122211221122222221111111222122221222111221111121211112221121122121222111111111111111111111", "positions_angstrom": [[5.513, 0.102, 5.378], [9.672, 0.629, 9.613], [0.488, 5.98, 12.599], [6.569, 6.944, 9.882], [1.048, 9.253, 6.142], [4.401, 6.578, 8.266], [4.307, 3.636, 9.468], [0.268, 1.223, 5.337], [6.31, 1.758, 12.179], [9.171, 1.807, 7.323], [7.974, 6.078, 5.209], [4.755, 2.228, 12.01], [6.774, 4.021, 6.187], [9.333, 6.546, 7.95], [8.333, 0.405, 11.747], [2.059, 8.61, 8.455], [8.238, 8.952, 9.986], [5.366, 3.629, 8.269], [9.148, 6.535, 9.57], [2.837, 3.448, 8.828], [5.262, 7.59, 9.198], [8.251, 4.642, 5.987], [4.449, 4.926, 10.42], [8.172, 7.229, 12.08], [4.533, 3.656, 12.687], [6.03, 10.327, 8.392], [4.247, 4.987, 6.224], [6.428, 0.45, 9.82], [10.263, 1.562, 8.475], [2.568, 8.576, 10.012], [8.074, 7.434, 7.396], [4.642, 2.486, 5.97], [9.298, 1.867, 5.703], [9.106, 3.44, 5.265], [10.404, 9.193, 11.388], [2.879, 0.58, 5.877], [6.694, 0.329, 11.42], [1.696, 5.932, 11.536], [4.71, 0.629, 7.851], [7.489, 8.835, 5.282], [3.724, 1.1, 12.463], [4.408, 0.924, 6.261], [1.762, 7.38, 10.806], [2.266, 0.678, 11.84], [7.22, 0.104, 7.338], [4.482, 5.177, 12.054], [5.75, 8.758, 8.155], [9.016, 5.047, 7.377], [2.831, 7.26, 6.321], [1.769, 2.027, 10.987], [2.422, 10.017, 10.7], [1.318, 0.357, 6.257], [1.547, 7.996, 7.048], [1.601, 3.227, 9.907], [3.021, 5.787, 12.434], [1.424, 4.674, 10.585], [7.268, 7.373, 5.962], [4.265, 6.544, 6.644], [6.02, 9.589, 12.082], [5.257, 3.793, 6.656], [1.049, 0.831, 7.794], [10.162, 4.768, 13.446], [5.643, 7.14, 6.002], [7.098, 10.354, 5.727], [4.619, 2.368, 10.397], [4.141, 8.205, 10.176], [0.276, 7.023, 7.33], [9.268, 9.998, 10.69], [5.666, 6.119, 12.455], [0.214, 2.981, 9.099], [8.124, 0.929, 5.065], [8.029, 7.403, 10.503], [9.156, 1.638, 18.844], [0.307, 1.573, 22.914], [0.308, 6.828, 22.912], [5.56, 2.726, 23.336], [3.145, 7.676, 17.025], [5.797, 3.712, 16.294], [9.061, 7.978, 23.337], [9.058, 9.413, 21.808], [0.515, 0.816, 19.234], [8.343, 8.915, 17.101], [2.053, 7.975, 23.338], [7.307, 6.829, 22.917], [7.307, 0.324, 21.328], [3.807, 0.324, 21.326], [2.058, 4.162, 21.816], [5.558, 7.977, 23.345], [9.058, 5.535, 23.286], [5.551, 4.231, 19.758], [9.823, 1.592, 15.854], [5.28, 5.04, 14.972], [9.115, 2.978, 17.169], [3.88, 0.001, 19.178], [7.108, 1.649, 19.407], [0.531, 6.718, 18.172], [7.311, 3.05, 21.521], [3.808, 5.575, 21.33], [0.311, 5.566, 21.333], [9.121, 9.608, 19.755], [0.309, 3.041, 21.523], [3.807, 6.826, 22.917], [5.555, 0.286, 23.282], [2.057, 9.411, 21.807], [6.17, 5.498, 17.384], [0.308, 8.29, 21.514], [2.06, 5.533, 23.287], [5.559, 4.166, 21.811], [4.053, 3.596, 17.337], [5.783, 0.236, 16.194], [8.845, 4.154, 12.611], [5.557, 9.414, 21.813], [9.061, 4.164, 21.814], [7.504, 8.949, 18.947], [7.748, 7.039, 18.839], [9.004, 4.27, 19.822], [9.511, 10.092, 16.044], [4.078, -0.004, 17.28], [2.056, 2.723, 23.344], [9.021, 4.958, 17.575], [3.808, 3.049, 21.526], [0.357, 3.421, 13.923], [2.1, 4.327, 19.718], [3.756, 3.272, 19.182], [5.31, 1.956, 15.458], [9.057, 0.283, 23.281], [3.809, 8.297, 21.528], [0.307, 0.316, 21.329], [0.388, 8.401, 15.894], [5.56, 9.358, 19.697], [7.307, 5.576, 21.333], [0.444, 3.268, 17.935], [1.506, 8.367, 17.648], [9.058, 2.725, 23.341], [5.556, 5.535, 23.285], [5.1, 1.675, 19.444], [7.308, 1.58, 22.91], [0.271, 4.93, 19.05], [7.307, 8.297, 21.526], [2.056, 0.281, 23.279], [3.807, 1.576, 22.912], [7.258, 5.151, 19.028], [2.04, 9.497, 19.502], [7.805, 3.484, 15.391], [0.62, 8.584, 13.333], [5.074, 6.974, 16.092], [9.395, 9.53, 14.102], [1.451, 0.158, 13.106], [7.165, 3.096, 18.008], [5.428, 9.082, 15.203], [2.41, 1.598, 19.198], [2.292, 2.084, 15.554], [9.108, 6.83, 16.491], [7.612, 0.304, 15.188], [7.269, 7.099, 15.156], [8.825, 2.078, 13.916], [6.893, 0.303, 17.994], [7.293, 5.4, 13.794], [7.9, 3.824, 9.926], [9.571, 5.739, 14.593], [0.506, -0.185, 17.555], [7.213, 8.877, 13.791]]}, "run_times": ["melt and quench of 2 cells with the learned potential PET-MAD, 64 runs (162 atoms): 2,958 to 5,435 s each on 4 vCPUs (AMD EPYC, Intel Xeon).", "r²SCAN relaxation in VASP, 127 runs (162 atoms): 1,085 to 6,194 s each on 16 vCPUs (AMD EPYC, Intel Xeon).", "HSE06 single point in VASP, 4 runs (162 atoms): 1,265 to 1,934 s each on 16 vCPUs (AMD EPYC, Intel Xeon)."]}